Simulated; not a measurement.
{"formula": "Lu2WO6", "space_group": "P2/c", "property": "effective masses", "method": {"name": "r²SCAN without spin–orbit coupling or phonons, as the bare bands' conductivity masses, averaged over each edge's carriers at 300 K", "program": "The DFT code and BoltzTraP2 26.3.1"}, "notes": ["A carrier's mass is the harmonic mean over directions.", "The distance to the next band is the least at one k-point, among the states within 0.1 eV of the edge.", "Spin–orbit coupling on its heavy atoms can change the masses markedly.", "r²SCAN puts lutetium's filled 4f level too high, so it may form the valence top here or mix into it, where a real crystal's doesn't.", "Coordinates of k are in the reciprocal axes of the conventional cell.", "The remaining notes are on the crystal's structure and ground state.", "In a wide-gap oxide of Ti, V, Nb, Ta, Mo or W, the gap in r²SCAN is typically 0 to 15% below the measured edge of absorption, by our tests.", "With spin–orbit coupling a gap in r²SCAN is usually too narrow, so it needn't be nearer the real one than the gap without."], "caution": "Some of these results are doubtful; see the notes after them.", "structure": {"cell": {"a": 7.536, "b": 5.258, "c": 11.195, "beta": 104.74}, "sites": [["Lu", "2e", 0, 0.1833, 0.25], ["Lu", "2f", 0.5, 0.2395, 0.25], ["Lu", "4g", 0.2963, 0.3167, 0.9213], ["W", "4g", 0.2213, 0.2438, 0.6132], ["O", "4g", 0.012, 0.142, 0.8863], ["O", "4g", 0.1326, 0.3466, 0.4499], ["O", "4g", 0.2105, 0.4827, 0.2291], ["O", "4g", 0.2894, 0.036, 0.7744], ["O", "4g", 0.3476, 0.0332, 0.0696], ["O", "4g", 0.4396, 0.4588, 0.604]], "relaxed_in": "r²SCAN", "starting_structure": "a measured one from the Crystallography Open Database"}, "values": {"electron_mass_mₑ": 4.3, "electron_masses_by_direction_mₑ": {"at 22° from a": 2.5, "at 22° from the normal to the ab plane": 4.5, "along b": 12}, "electron_density_of_states_mass_mₑ": 6.3, "effective_density_of_conduction_states_at_300_K_per_cm3": 4e+20, "conduction_bottom_at": "near k = (0, 0.18, 0)", "distance_to_the_next_conduction_band_eV": 0.0, "hole_mass_mₑ": 7.0, "hole_masses_by_direction_mₑ": {"at 30° from c": 4.3, "along b": 6.3, "at 30° from the normal to the bc plane": 24}, "hole_density_of_states_mass_mₑ": 8.8, "effective_density_of_valence_states_at_300_K_per_cm3": 6.6e+20, "valence_top_at": "Γ", "distance_to_the_next_valence_band_eV": 0.0}, "ground_state": {"method": "r²SCAN", "program": "dft", "energy_above_hull_meV_per_atom": 0, "magnetic_order": "none"}, "notes_on_the_results": {"notes": ["With spin–orbit coupling the valence top is at a point near k = (0.17, 0.08, 0.33), so the holes' masses may differ from these.", "The remaining notes are on the crystal's structure and ground state.", "Learned potentials relaxed some other structures of this formula and put them higher, and DFT didn't calculate them, so one may still be lower.", "The ground state's band edges weren't searched for again with spin–orbit coupling, so its gap with that may be too wide."], "on_the_method": {"known_error": "We have no test on bands as narrow as its electrons' and holes', whose masses depend strongly on the functional, and whose real carriers often hop as small polarons."}}, "run_times": {"this_property": ["r²SCAN single point with band energies, 5 runs (36 atoms, 24 k-points): from 20 s (bands at 40 k-points) to 2.2 min (bands at 320 k-points) on 16 vCPUs, summing to 5.6 min.", "BoltzTraP2, band interpolation and Boltzmann transport (36 atoms, 19 bands, 541 irreducible k-points): 9 s on 4 vCPUs (AMD EPYC).", "Together these used 91 vCPU-minutes."]}}